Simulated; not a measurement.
{"formula": "Ge2Sb2Te5", "space_group": "P-3m1", "property": "vacancy", "of": {"defect": "Te vacancy", "charge": 0}, "method": {"name": "r²SCAN+rVV10 supercell, relaxed in a fixed cell", "program": "dft", "known_error": "In 25 pure metals the vacancy's energy was 0.3 eV from the measured one on average and up to 1.1 eV off; no alloy or metallic compound was checked, and of magnetic compounds only two oxides, whose O vacancies were 0.3 and 0.9 eV too high."}, "notes": ["An element's sites are numbered in the order in which the structure lists them.", "The values leave out spin–orbit coupling."], "caution": "The crystal's structure or ground state is in some doubt; see the notes after the results.", "structure": {"cell": {"a": 4.212, "c": 17.708}, "sites": [["Ge", "2c", 0, 0, 0.3343], ["Sb", "2d", "1/3", "2/3", 0.1138], ["Te", "1a", 0, 0, 0], ["Te", "2d", "1/3", "2/3", 0.4136], ["Te", "2d", "1/3", "2/3", 0.7877]], "relaxed_in": "r²SCAN+rVV10", "starting_structure": "a calculated one from the Materials Project"}, "values": {"formation_energy_with_its_atom_put_in_its_element_eV": null, "element_as": null, "change_of_net_moment_muB": null}, "ground_state": {"method": "r²SCAN+rVV10", "program": "dft", "energy_above_hull_meV_per_atom": 29, "magnetic_order": "none"}, "notes_on_the_results": {"notes": ["Its energy isn't settled. The electrons or holes that it frees crowd the bands of so small a supercell, which can make its energy far too high. In a supercell of 63 atoms that repeats every 11.1 Å, the calculation gave 0.65 eV for the vacancy on Te3, against trigonal Te (space group P3_121). A lone vacancy's energy in this crystal may be very different, so nothing here counts as a value. A learned potential (PET-OMat) gave DFT its first guess.", "The remaining notes are on the crystal's structure and ground state.", "Another structure of this formula, one from the Materials Project in space group P-3m1 too but with its atoms arranged differently, lies 5 meV per atom below the crystal.", "The ground state's bands, in r²SCAN+rVV10, touch or overlap only slightly, and that functional can close a real gap.", "Spin–orbit coupling takes the ground state's density of states at the Fermi level from 0.06 to 0.03 per eV per atom."]}, "run_times": {"this_property": ["The learned potential PET-OMat, relaxations of a supercell with a vacancy (62 atoms, 3 defect positions): 68 s on 16 vCPUs (AMD EPYC).", "r²SCAN+rVV10 relaxation in a fixed cell, 6 runs (9 k-points): from 3.6 min (62 atoms, 8 steps) to 23 min (62 atoms, 5 steps) on 16 vCPUs, summing to 70 min.", "r²SCAN+rVV10 single point, 3 runs: from 12 s (9 atoms, 567 k-points) to 63 s (62 atoms, 9 k-points) on 16 vCPUs (AMD EPYC), summing to 1.9 min.", "r²SCAN+rVV10 single point (9 atoms, 63 k-points): 19 s on 4 vCPUs (AMD EPYC).", "r²SCAN+rVV10 single point, 3 runs (81 k-points): from 11 min to 19 min (both of those: 62 atoms) on 32 vCPUs, summing to 47 min.", "Together these used 45 vCPU-hours.", "Its runs, timed or not, include those on the perfect crystal, but not any shared ones behind its element's energy."]}}